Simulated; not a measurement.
{"formula": "Ni3Pd4Cu2", "space_group": "C2/m", "property": "plasma frequency and Fermi velocity", "method": {"name": "r²SCAN", "program": "The DFT code and BoltzTraP2 26.3.1", "known_error": "In our tests on 28 metals, its plasma frequencies missed the measured ones by 13% in the median and were mostly too high, most of all in the magnets Fe and FeSn, at 1.7 and 2.6 times the measured."}, "notes": ["BoltzTraP2 interpolated the bands from 457 irreducible k-points. The sums over the Fermi surface are at 300 K, without spin–orbit coupling. The plasma frequency is Drude's, unscreened. All electrons are taken to have one mean free path λ, which isn't calculated. Correlations that make electrons heavier are left out.", "These are the figures of the magnetic order that is given, and can change much with that order.", "The remaining notes are on the crystal's structure and ground state.", "r²SCAN can give a metal moments that are too large, or that the real one lacks, and can choose the wrong order."], "structure": {"cell": {"a": 13.524, "b": 2.688, "c": 7.131, "beta": 115.85}, "sites": [["Ni", "2a", 0, 0, 0], ["Ni", "4i", 0.145, 0, 0.6745], ["Pd", "4i", 0.1929, 0, 0.3166], ["Pd", "4i", 0.4803, 0, 0.6713], ["Cu", "4i", 0.331, 0, 0.01]], "relaxed_in": "r²SCAN", "starting_structure": "a calculated one from the Alexandria database"}, "values": {"plasma_frequency_eV": 5.3, "rms_fermi_velocity_1e5_m_per_s": 4.31, "resistivity_times_mean_free_path_1e-16_ohm_m2": 10.0, "lowest_plasma_frequency_eV": 4.62, "highest_plasma_frequency_eV": 6.06, "resistivity_times_mean_free_path_along_best_axis_1e-16_ohm_m2": 7.07, "resistivity_times_mean_free_path_along_worst_axis_1e-16_ohm_m2": 14.4, "spin_polarisation_of_current_percent": 53}, "ground_state": {"method": "r²SCAN", "program": "dft", "energy_above_hull_meV_per_atom": 84, "magnetic_order": "ferromagnetic"}, "notes_on_the_results": {"notes": ["The plasma frequency is 6.06 eV along b, 5.11 at 5° from a and 4.62 at 5° from the normal to the ab plane, with a root mean square of 5.30.", "The resistivity times λ is 7.07 × 10⁻¹⁶ Ω m² along b, 11.4 at 13° from a and 14.4 at 13° from the normal to the ab plane, with a harmonic mean of 10.0.", "The mean plasma frequency is 4.64 eV for the majority spin and 2.55 eV for the minority spin, which add in squares. In these sums the two spins have 0.13 and 0.61 states per eV and atom, with root-mean-square velocities of 8.94 and 2.30 × 10⁵ m/s. With one relaxation time, the current's spin polarisation is 53%, in favour of the majority spin."]}, "run_times": {"this_property": ["r²SCAN single point with band energies, 4 runs (9 atoms, 756 k-points, spin-polarised): from 24 s (bands at 205 k-points) to 35 s (bands at 228 k-points) on 16 vCPUs (AMD EPYC), summing to 2.0 min.", "BoltzTraP2, band interpolation and Boltzmann transport, 2 runs (9 atoms, 22 bands): 42 s (457 irreducible k-points) and 48 s (205 irreducible k-points) on 4 vCPUs (Intel Xeon).", "Together these used 38 vCPU-minutes."]}}